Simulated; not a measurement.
{"material": "Cu(001) on AlN(11−20) (wurtzite structure)", "family": "metal films on covalent crystals", "design": {"metal": "Cu(001)", "substrate": "AlN(11-20)"}, "interface": "Cu(001) on AlN(11−20) (wurtzite structure)", "metal_structure": "fcc", "model": "A clean film on a clean face, at 0 K. It is strained to a common cell with at least six of its atoms to a layer, and never to a smaller one or a multiple of that, even where the two lattices match, so it usually meets the face at many different sites. The work of adhesion is the work to part them, or twice the metal's surface energy if that is less. The contact angle follows from it by the Young–Dupré equation.", "method": "r²SCAN+rVV10 with PAW at 450 eV, in the DFT code. The learned potential PET-MAD searched for the face's reconstruction and the film's placing, and DFT relaxed the lowest that it found, with the ceramic's lower half held and the film's outer layers rigid. There is no dipole correction. Each material's crystal and surface energy, and an insulator's band edges, were calculated once beforehand, and aren't among this design's timed runs.", "check_against_measurements": {"summary": "This method failed its check. The work of adhesion was compared with published wetting, mostly read at second hand. Nearly all is of liquid drops, whose works were divided by 0.78, the median ratio of the liquids' measured tensions to the calculated surface energies. On 27 pairs, changes were 0.65 J/m² off, where 0.45 was allowed and predicting none gives 0.61, and the values were 0.7 J/m² too high on average, perhaps because the measured faces were oxidised. Changes of metal on one crystal were 0.44 off, against 0.70, and changes of crystal 0.92, against 0.36. The angle was not scored, and the height and the barrier are unchecked. Only six of the listed crystals were compared, and no film of Sb, Bi or a compound.", "properties": {}}, "known_limit": "The work to part is the strained film's, while the metal's surface energy is the unstrained one. The contact angle, the cap on the work of adhesion and any interface energy therefore mix the two, and may be biased where the strain changes the film's area by over 5%, as it does in this cell. The size of that bias wasn't calculated.", "work_of_adhesion_J_per_m2": 1.83, "work_to_part_J_per_m2": 1.83, "work_to_part_before_sides_relax_J_per_m2": 2.38, "work_to_part_by_PET_MAD_J_per_m2": 1.47, "given_back_as_sides_relax_J_per_m2": {"film": 0.24, "ceramic": 0.31}, "contact_angle_degrees": 95, "metal_surface_energy_J_per_m2": 2.02, "ceramic_surface_energy_mean_of_both_faces_J_per_m2": 2.71, "first_layer_above_highest_ceramic_atom_angstrom": 1.98, "first_layer_to_nearest_ceramic_atom": {"Cu–Al": {"least_angstrom": 2.47, "mean_angstrom": 2.59, "film_atoms": 9, "film_atoms_near_the_least": 8, "near_means_within_angstrom": 0.35}, "Cu–N": {"least_angstrom": 2.04, "mean_angstrom": 2.52, "film_atoms": 9, "film_atoms_near_the_least": 4, "near_means_within_angstrom": 0.35}}, "in_the_top_angstrom_of_a_cell_of_the_bare_face": "2 N and 2 Al", "area_angstrom2": 53.5, "film_principal_strains": [0.0062, -0.069], "angle_as_laid_between_film_shortest_in_plane_bond_and_face_shortest_repeat_degrees": 47.2, "k_mesh": [4, 4, 1], "electron_barrier_with_HSE06_edges_eV": 2.89, "ceramic_HSE06_gap_on_its_mesh_eV": 5.63, "barrier_range_over_the_middle_atoms_eV": 0.11, "barrier_definition": "The bulk's HSE06 conduction edge, lined up on the electrostatic potential at the slab's middle atoms, less the slab's r²SCAN+rVV10 Fermi level. The range is the span of those atoms' line-ups. That span is between single sites of a thin, relaxed slab, and isn't the mean's error. In 173 test designs the innermost atoms alone moved the mean by at most about 0.25 eV.", "bulk_HSE06_and_r2SCAN_edges_seconds_on_16_CPUs": 20, "structure_relaxed_by_PET_MAD": {"cell_angstrom": [[-5.374, 4.973, 0.0], [-5.374, -4.973, 0.0], [0.0, 0.0, 26.34]], "elements": ["Al", "Al", "Al", "Al", "N", "N", "N", "N", "Al", "Al", "N", "N", "Al", "Al", "N", "N", "Al", "Al", "N", "N", "Al", "Al", "N", "N", "Al", "Al", "Al", "Al", "N", "N", "N", "N", "Al", "Al", "Al", "Al", "N", "N", "N", "N", "Al", "Al", "N", "N", "Al", "Al", "N", "N", "Cu", "Cu", "Cu", "Cu", "Cu", "Cu", "Cu", "Cu", "Cu", "Cu", "Cu", "Cu", "Cu", "Cu", "Cu", "Cu", "Cu", "Cu", "Cu", "Cu", "Cu", "Cu", "Cu", "Cu", "Cu", "Cu", "Cu", "Cu", "Cu", "Cu", "Cu", "Cu", "Cu", "Cu", "Cu", "Cu"], "positions_angstrom": [[-0.736, -0.084, 5.665], [-6.111, -0.084, 5.665], [-4.64, 2.401, 5.665], [-4.64, -2.571, 5.665], [-6.269, -1.849, 5.5], [-6.269, 3.124, 5.5], [-4.481, 0.638, 5.5], [-9.856, 0.638, 5.5], [-3.575, 0.017, 6.987], [-8.949, 0.017, 6.987], [-3.582, 3.092, 7.018], [-3.582, -1.881, 7.018], [-7.175, -2.469, 6.987], [-7.175, 2.504, 6.987], [-1.794, 0.606, 7.019], [-7.168, 0.606, 7.019], [-0.896, 0.004, 8.59], [-6.27, 0.004, 8.59], [-6.27, -1.894, 8.59], [-6.27, 3.078, 8.59], [-4.479, 2.49, 8.59], [-4.479, -2.483, 8.59], [-4.479, 0.592, 8.59], [-9.853, 0.592, 8.59], [-3.58, 0.003, 10.127], [-8.953, -0.002, 10.126], [-7.17, -2.49, 10.121], [-7.163, 2.489, 10.133], [-3.589, 3.073, 10.152], [-3.576, -1.894, 10.142], [-1.787, 0.584, 10.147], [-7.165, 0.594, 10.152], [-0.882, -0.013, 11.704], [-6.267, 0.005, 11.707], [-4.483, 2.48, 11.723], [-4.476, -2.486, 11.686], [-6.24, -1.876, 11.661], [-6.269, 3.067, 11.728], [-4.494, 0.599, 11.699], [-9.854, 0.595, 11.699], [-3.539, -0.007, 13.158], [-8.919, -0.05, 13.158], [-3.533, 3.089, 13.209], [-3.589, -1.871, 13.228], [-7.163, -2.502, 13.122], [-7.22, 2.445, 13.205], [-1.806, 0.625, 13.18], [-7.175, 0.572, 13.274], [-10.099, -0.464, 15.363], [-8.197, 1.121, 15.349], [-11.562, -2.402, 15.492], [-8.522, -2.246, 15.213], [-6.508, -0.598, 14.98], [-9.918, -4.202, 15.419], [-11.986, 1.006, 15.103], [-10.117, 2.636, 14.896], [-13.478, -0.942, 15.376], [-11.736, -0.63, 17.193], [-10.069, 1.192, 17.078], [-8.079, 2.568, 17.274], [-9.936, -2.365, 17.245], [-8.29, -0.597, 17.146], [-6.337, 0.832, 17.182], [-8.185, -4.038, 17.144], [-6.552, -2.242, 16.909], [-4.585, -0.88, 17.136], [-9.96, -0.702, 19.06], [-8.169, 0.955, 19.06], [-11.752, -2.36, 19.06], [-8.169, -2.36, 19.06], [-6.377, -0.702, 19.06], [-9.96, -4.017, 19.06], [-11.752, 0.955, 19.06], [-9.96, 2.613, 19.06], [-13.543, -0.702, 19.06], [-11.752, -0.702, 20.84], [-9.96, 0.955, 20.84], [-8.169, 2.613, 20.84], [-9.96, -2.36, 20.84], [-8.169, -0.702, 20.84], [-6.377, 0.955, 20.84], [-8.169, -4.017, 20.84], [-6.377, -2.36, 20.84], [-4.586, -0.702, 20.84]]}, "structure_relaxed_by_DFT": {"cell_angstrom": [[-5.374, 4.973, 0.0], [-5.374, -4.973, 0.0], [0.0, 0.0, 26.34]], "elements": ["Al", "Al", "Al", "Al", "N", "N", "N", "N", "Al", "Al", "N", "N", "Al", "Al", "N", "N", "Al", "Al", "N", "N", "Al", "Al", "N", "N", "Al", "Al", "Al", "Al", "N", "N", "N", "N", "Al", "Al", "Al", "Al", "N", "N", "N", "N", "Al", "Al", "N", "N", "Al", "Al", "N", "N", "Cu", "Cu", "Cu", "Cu", "Cu", "Cu", "Cu", "Cu", "Cu", "Cu", "Cu", "Cu", "Cu", "Cu", "Cu", "Cu", "Cu", "Cu", "Cu", "Cu", "Cu", "Cu", "Cu", "Cu", "Cu", "Cu", "Cu", "Cu", "Cu", "Cu", "Cu", "Cu", "Cu", "Cu", "Cu", "Cu"], "positions_angstrom": [[-0.736, -0.084, 5.665], [-6.111, -0.084, 5.665], [-4.64, 2.401, 5.665], [-4.64, -2.571, 5.665], [-6.269, -1.849, 5.5], [-6.269, 3.124, 5.5], [-4.481, 0.638, 5.5], [-9.856, 0.638, 5.5], [-3.575, 0.017, 6.987], [-8.949, 0.017, 6.987], [-3.582, 3.092, 7.018], [-3.582, -1.881, 7.018], [-7.175, -2.469, 6.987], [-7.175, 2.504, 6.987], [-1.794, 0.606, 7.019], [-7.168, 0.606, 7.019], [-0.896, 0.004, 8.59], [-6.27, 0.004, 8.59], [-6.27, -1.894, 8.59], [-6.27, 3.078, 8.59], [-4.479, 2.49, 8.59], [-4.479, -2.483, 8.59], [-4.479, 0.592, 8.59], [-9.853, 0.592, 8.59], [-3.582, 0.004, 10.135], [-8.954, -0.001, 10.131], [-7.17, -2.489, 10.123], [-7.162, 2.491, 10.139], [-3.588, 3.075, 10.142], [-3.574, -1.892, 10.131], [-1.789, 0.586, 10.137], [-7.167, 0.597, 10.141], [-0.886, -0.009, 11.702], [-6.269, 0.013, 11.704], [-4.48, 2.483, 11.719], [-4.471, -2.481, 11.685], [-6.233, -1.867, 11.637], [-6.267, 3.072, 11.718], [-4.496, 0.604, 11.69], [-9.858, 0.6, 11.685], [-3.553, 0.017, 13.185], [-8.94, -0.04, 13.176], [-3.512, 3.096, 13.173], [-3.575, -1.852, 13.192], [-7.137, -2.477, 13.122], [-7.208, 2.461, 13.226], [-1.815, 0.652, 13.147], [-7.195, 0.584, 13.24], [-10.121, -0.489, 15.353], [-8.27, 1.145, 15.345], [-11.598, -2.412, 15.485], [-8.545, -2.25, 15.165], [-6.547, -0.531, 14.925], [-9.93, -4.198, 15.398], [-11.974, 0.988, 15.066], [-10.138, 2.714, 14.858], [-13.482, -0.915, 15.389], [-11.747, -0.639, 17.173], [-10.11, 1.198, 17.043], [-8.103, 2.57, 17.248], [-9.954, -2.369, 17.209], [-8.319, -0.595, 17.11], [-6.365, 0.829, 17.15], [-8.175, -4.011, 17.11], [-6.554, -2.197, 16.844], [-4.583, -0.848, 17.127], [-9.972, -0.699, 19.014], [-8.181, 0.958, 19.014], [-11.764, -2.357, 19.014], [-8.181, -2.357, 19.014], [-6.39, -0.699, 19.014], [-9.972, -4.014, 19.014], [-11.764, 0.958, 19.014], [-9.972, 2.616, 19.014], [-13.555, -0.699, 19.014], [-11.764, -0.699, 20.795], [-9.972, 0.958, 20.795], [-8.181, 2.616, 20.795], [-9.972, -2.357, 20.795], [-8.181, -0.699, 20.795], [-6.39, 0.958, 20.795], [-8.181, -4.014, 20.795], [-6.39, -2.357, 20.795], [-4.598, -0.699, 20.795]]}, "run_times": ["search of a film's placings with PET-MAD (84 atoms): 70 s on 16 vCPUs (AMD EPYC).", "r²SCAN+rVV10 relaxation of a slab, 5 runs (36 to 84 atoms): 48 to 315 s each on 16 vCPUs (AMD EPYC, Intel Xeon).", "r²SCAN+rVV10 levels of a slab (84 atoms): 138 s on 16 vCPUs (Intel Xeon)."]}